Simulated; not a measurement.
{"material": "WP₂ on 4H-SiC(000-1)", "family": "contacts to silicon carbide", "design": {"semiconductor": "4H-SiC", "face": "(000-1)", "contact": "WP2"}, "name": "WP₂ on 4H-SiC(000-1)", "semiconductor": "4H-SiC", "semiconductor_face": "(000-1)", "contact": "WP2", "contact_structure": "relaxed from COD 1537273", "contact_space_group": "Cmc2_1", "spin": "none, so any magnetic order is left out", "terminating_element": null, "segregated_element": null, "method": "Periodic cells of alternating semiconductor and contact, each with two interfaces and its own orientation of the contact, which takes the strain. The learned potential PET-MAD chose each cell's endings and arrangement. Our DFT code then relaxed all but the semiconductor's middle in r²SCAN (PAW, 480 eV). A barrier joins r²SCAN's Fermi level to the bulk's HSE06 band edges through the electrostatic potential in that middle, with spin–orbit coupling in the valence edge. It is the named face's, and the interface energy is the mean of that face's and the opposite one's. The interface energy is against the bulk semiconductor and the strained contact, whose strain energy is the learned potential's, at the chemical potentials given, which are in the middle of any range that is left free, and against the pure element for any added atoms. That with no reservoir has each cell at the potentials that favour it least, of those that the two crystals allow. A relaxation has settled once its forces are under 0.12 eV/Å and the next step promises under 0.03 eV, or once they are under 0.35 eV/Å and two steps have gained under 0.03 eV.", "check_against_measurements": {"summary": "This method failed its comparison with measurements on such contacts. Against 8 published barriers of cleanly laid or reacted contacts on bare 6H-SiC, it was 0.39 eV off (root mean square), and 0.18 eV too high on average. Seven more, on oxygen-covered 3C-SiC, were 0.71 eV too low. Over all 15, the difference between two contacts was 0.51 eV off, which is worse than the 0.41 eV of predicting none, and had the right sign in only 12 of 23 pairs that differ by 0.2 eV or more. Most compounds, and interface energies, are unchecked. The calculated gaps are 0.11 to 0.14 eV under the measured ones in Hara's thesis (Kyoto University). So these values are this method's, and aren't known to be a real contact's.", "properties": {}}, "notes": ["with one cell, the barrier is that of the arrangement found, and another search could give a different one", "on this polar face the barrier is rough, as the potential's slope in the semiconductor's middle is followed in a straight line to the face", "every interface is clean and at 0 K; the search lets the outer 3 to 4 Å of each crystal mix, which for a reactive metal can take up most or all of the contact, as that may be only 11 Å thick", "the search is short and can miss the lowest arrangement, and the barriers have no image lowering or band bending", "the k-mesh is shifted to leave out the zone's centre, so states at a band's very edge aren't sampled; a negative barrier means that the Fermi level lies in the band, and its size is rough", "VASP supplied the band edges' small steps from the k-mesh to the true extrema, and the spin–orbit shift", "the search could add or remove outer atoms, so the element that meets the contact needn't be the one that usually ends this face"], "electron_barrier_eV": 1.77, "hole_barrier_eV": 1.36, "hse06_band_gap_eV": 3.14, "interface_energy_J_per_m2": 1.53, "interface_energy_with_no_reservoir_J_per_m2": 1.53, "values_are": "means over the cells", "cells_without_a_result": 0, "barrier_standard_error_eV": 0.27, "barrier_standard_error_is": "from the 0.27 eV by which such a contact's cells usually scatter", "chemical_potentials_against_the_elements_eV": {"Si": -0.36, "C": -0.36, "W": -0.61, "P": -0.3}, "cells": [{"contact_face": "(010)", "contact_strains_percent": [6.8, -3.4], "area_angstrom2": 32.8, "formula": "C36P20Si36W10", "electron_barrier_eV": 1.77, "hole_barrier_eV": 1.36, "interface_energy_J_per_m2": 1.53, "rough_electron_barrier_at_the_opposite_face_eV": 1.45, "k_mesh": [6, 6, 1], "largest_force_eV_per_angstrom": 0.071, "relaxation_settled": true, "thickest_mixed_layer_angstrom": 0.0, "contact_atoms": 30, "contact_atoms_over_3.6_angstrom_from_the_semiconductors": 20, "structure_from_the_learned_potential": {"lattice_angstrom": [[6.152, 0.0, 0.0], [3.076, 5.327, 0.0], [-0.804, -2.239, 36.897]], "species": ["W", "W", "P", "P", "P", "P", "W", "W", "P", "P", "Si", "Si", "Si", "Si", "C", "C", "C", "C", "Si", "Si", "Si", "Si", "C", "C", "C", "C", "Si", "Si", "Si", "Si", "C", "C", "C", "C", "Si", "Si", "Si", "Si", "C", "C", "C", "C", "Si", "Si", "Si", "Si", "C", "C", "C", "C", "Si", "Si", "Si", "Si", "C", "C", "C", "C", "Si", "Si", "Si", "Si", "C", "C", "C", "C", "Si", "Si", "Si", "Si", "C", "C", "C", "C", "Si", "Si", "Si", "Si", "C", "C", "C", "C", "P", "P", "W", "W", "P", "P", "P", "P", "W", "W", "P", "P", "P", "P", "W", "W", "P", "P", "P", "P"], "cartesian_positions_angstrom": [[4.397, 4.317, -15.47], [5.935, 1.653, -15.47], [3.424, 1.977, -15.189], [8.038, 4.641, -15.189], [5.745, 3.318, -13.587], [1.131, 0.654, -13.587], [2.054, 2.967, -13.36], [3.592, 0.303, -13.36], [8.799, 5.083, -12.373], [4.186, 2.419, -12.373], [3.105, 0.019, -10.574], [1.567, 2.683, -10.574], [9.21, 5.318, -10.226], [4.597, 2.654, -10.226], [6.175, 3.567, -9.857], [1.561, 0.903, -9.857], [3.047, 3.536, -9.69], [4.585, 0.872, -9.69], [6.17, 3.565, -7.92], [1.556, 0.902, -7.92], [3.061, 3.546, -7.83], [4.599, 0.882, -7.83], [4.623, 4.448, -7.281], [6.161, 1.784, -7.281], [3.067, 1.774, -7.228], [7.681, 4.437, -7.227], [3.071, 1.775, -5.341], [4.619, 4.445, -5.366], [6.157, 1.781, -5.366], [7.685, 4.438, -5.341], [4.617, 0.891, -4.725], [6.148, 3.551, -4.723], [1.535, 0.888, -4.723], [3.079, 3.555, -4.725], [4.614, 0.888, -2.832], [6.152, 3.552, -2.832], [1.538, 0.888, -2.832], [3.076, 3.552, -2.832], [0.0, 0.0, -2.209], [7.69, 2.664, -2.209], [6.152, 5.327, -2.209], [4.614, 2.664, -2.209], [0.0, 0.0, -0.315], [7.69, 2.664, -0.315], [6.152, 5.327, -0.315], [4.614, 2.664, -0.315], [4.614, 0.888, 0.315], [6.152, 3.552, 0.315], [1.538, 0.888, 0.315], [3.076, 3.552, 0.315], [4.614, 0.888, 2.203], [6.152, 3.552, 2.203], [1.538, 0.888, 2.203], [3.076, 3.552, 2.203], [3.076, 1.776, 2.826], [4.614, 4.44, 2.826], [6.152, 1.776, 2.826], [7.69, 4.44, 2.826], [3.074, 1.774, 4.72], [4.616, 4.44, 4.726], [6.153, 1.776, 4.726], [7.688, 4.438, 4.72], [4.611, 0.886, 5.348], [6.154, 3.552, 5.36], [1.54, 0.888, 5.36], [3.073, 3.549, 5.348], [3.068, 3.544, 7.236], [4.606, 0.88, 7.236], [6.16, 3.554, 7.256], [1.546, 0.89, 7.256], [4.611, 2.659, 7.841], [6.149, -0.005, 7.841], [1.541, 2.663, 7.894], [3.079, -0.001, 7.894], [0.018, 0.006, 9.718], [4.632, 2.67, 9.718], [7.662, 2.644, 9.832], [6.124, 5.308, 9.832], [3.081, 3.55, 10.372], [4.619, 0.886, 10.372], [1.512, 0.869, 10.419], [6.126, 3.533, 10.419], [3.509, 3.798, 12.129], [5.047, 1.134, 12.129], [1.271, 0.732, 12.588], [5.884, 3.396, 12.588], [1.99, 2.922, 13.472], [3.528, 0.259, 13.472], [0.371, 0.213, 14.776], [4.984, 2.877, 14.776], [2.816, 3.401, 15.859], [4.354, 0.738, 15.859], [6.466, 3.733, 16.166], [1.852, 1.07, 16.166], [8.77, 5.064, 17.695], [4.156, 2.4, 17.695], [6.673, 2.08, 18.004], [5.135, 4.744, 18.004], [7.315, 4.226, 19.12], [2.701, 1.562, 19.12], [5.766, 1.557, 20.305], [4.229, 4.221, 20.305]]}, "structure_relaxed_in_r2scan": {"lattice_angstrom": [[6.152, 0.0, 0.0], [3.076, 5.327, 0.0], [-0.797, -2.237, 36.876]], "species": ["W", "W", "P", "P", "P", "P", "W", "W", "P", "P", "Si", "Si", "Si", "Si", "C", "C", "C", "C", "Si", "Si", "Si", "Si", "C", "C", "C", "C", "Si", "Si", "Si", "Si", "C", "C", "C", "C", "Si", "Si", "Si", "Si", "C", "C", "C", "C", "Si", "Si", "Si", "Si", "C", "C", "C", "C", "Si", "Si", "Si", "Si", "C", "C", "C", "C", "Si", "Si", "Si", "Si", "C", "C", "C", "C", "Si", "Si", "Si", "Si", "C", "C", "C", "C", "Si", "Si", "Si", "Si", "C", "C", "C", "C", "P", "P", "W", "W", "P", "P", "P", "P", "W", "W", "P", "P", "P", "P", "W", "W", "P", "P", "P", "P"], "cartesian_positions_angstrom": [[4.383, 4.308, -15.448], [5.921, 1.644, -15.448], [3.401, 1.965, -15.174], [8.015, 4.629, -15.174], [5.733, 3.311, -13.604], [1.119, 0.647, -13.604], [2.042, 2.956, -13.359], [3.58, 0.292, -13.359], [8.808, 5.087, -12.401], [4.195, 2.423, -12.401], [3.099, 0.014, -10.56], [1.561, 2.678, -10.56], [9.22, 5.324, -10.236], [4.606, 2.66, -10.237], [6.177, 3.567, -9.84], [1.564, 0.903, -9.839], [3.058, 3.542, -9.697], [4.596, 0.878, -9.697], [6.17, 3.563, -7.911], [1.556, 0.899, -7.911], [3.065, 3.546, -7.834], [4.603, 0.882, -7.834], [4.624, 4.446, -7.27], [6.161, 1.782, -7.27], [3.072, 1.774, -7.228], [7.686, 4.438, -7.228], [3.073, 1.774, -5.342], [4.62, 4.444, -5.363], [6.158, 1.78, -5.363], [7.686, 4.438, -5.342], [4.618, 0.891, -4.724], [6.15, 3.551, -4.721], [1.537, 0.888, -4.721], [3.08, 3.554, -4.724], [4.614, 0.888, -2.832], [6.152, 3.552, -2.832], [1.538, 0.888, -2.832], [3.076, 3.552, -2.832], [0.0, 0.0, -2.209], [7.69, 2.664, -2.209], [6.152, 5.327, -2.209], [4.614, 2.664, -2.209], [0.0, 0.0, -0.315], [7.69, 2.664, -0.315], [6.152, 5.327, -0.315], [4.614, 2.664, -0.315], [4.614, 0.888, 0.315], [6.152, 3.552, 0.315], [1.538, 0.888, 0.315], [3.076, 3.552, 0.315], [4.614, 0.888, 2.203], [6.152, 3.552, 2.203], [1.538, 0.888, 2.203], [3.076, 3.552, 2.203], [3.076, 1.776, 2.826], [4.614, 4.44, 2.826], [6.152, 1.776, 2.826], [7.69, 4.44, 2.826], [3.075, 1.775, 4.719], [4.615, 4.44, 4.726], [6.153, 1.776, 4.726], [7.689, 4.439, 4.719], [4.612, 0.886, 5.346], [6.155, 3.553, 5.359], [1.541, 0.89, 5.359], [3.074, 3.55, 5.346], [3.068, 3.547, 7.232], [4.606, 0.883, 7.232], [6.163, 3.558, 7.255], [1.549, 0.894, 7.255], [4.611, 2.662, 7.837], [6.149, -0.002, 7.837], [1.545, 2.667, 7.895], [3.083, 0.004, 7.895], [0.013, 0.007, 9.708], [4.627, 2.671, 9.708], [7.656, 2.644, 9.827], [6.118, 5.308, 9.827], [3.08, 3.554, 10.371], [4.618, 0.89, 10.371], [1.504, 0.868, 10.408], [6.117, 3.531, 10.408], [3.531, 3.814, 12.117], [5.069, 1.15, 12.117], [1.289, 0.744, 12.6], [5.903, 3.407, 12.6], [1.991, 2.925, 13.486], [3.529, 0.261, 13.486], [0.351, 0.202, 14.791], [4.965, 2.866, 14.791], [2.803, 3.394, 15.892], [4.341, 0.73, 15.892], [6.465, 3.732, 16.179], [1.851, 1.068, 16.179], [8.756, 5.055, 17.702], [4.142, 2.391, 17.702], [6.661, 2.07, 17.994], [5.123, 4.733, 17.994], [7.304, 4.216, 19.123], [2.69, 1.553, 19.123], [5.761, 1.55, 20.294], [4.223, 4.214, 20.294]]}}], "run_times": ["structure search with the learned potential PET-MAD, 4 runs (93 to 221 atoms): 515 to 973 s each on 16 vCPUs (AMD EPYC, Intel Xeon).", "r²SCAN relaxation in our DFT code (102 atoms): 183 s on 16 vCPUs (Intel Xeon).", "r²SCAN single point in our DFT code (102 atoms): 959 s on 16 vCPUs (Intel Xeon)."]}